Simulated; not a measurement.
{"film": "amorphous GeSe", "guest": "Ga", "method": "Plane-wave PAW DFT in our DFT code, at Γ, in fixed periodic cells with one added atom of the guest. Many starts were proposed by a learned potential, and r²SCAN found every structure here, with a cutoff of 330 eV, coarse grids and a held total spin. Energies are single points at those structures, with a free spin and the program's search for lower electronic states, in r²SCAN, r²SCAN+rVV10 and PBEsol at 570 eV, and in HSE06 and DD-PBE0 at 510 eV. (The cutoffs are smooth, and the program's warnings quote their upper ends, 10% higher.) Another method may prefer another site, spin or path than r²SCAN's. DD-PBE0 is PBE0 with 1/ε∞ of exact exchange, here 0.11. A full shell with a wide gap was tested for a magnetic state only in r²SCAN. There is no spin–orbit coupling, and no thermal or zero-point term. A cell's highest filled and lowest empty Kohn–Sham levels are given where they lie at the guest, shifted for its images, which can put them outside the gap.", "cells": "The film is modelled by 6 periodic cells, with no surface, which were chosen from 10 for a low energy and a wide gap. First a learned NEP potential quenched them from the melt at a median rate of about 0.5 K/ps under 0.3 GPa, and the learned PET-MAD-S 1.6 annealed those. r²SCAN, in an earlier build of our DFT code, then aged each by keeping whichever of over 100 local disturbances lowered it, and r²SCAN+rVV10 relaxed it to zero stress. This record uses 2 of them.", "check_against_measurements": "We found no measured energy of solution or charge level to check these against. In As₂Se₃, cells with Cu, Ag or Au are stablest at −1 at mid-gap, while tracers of all three drift as about +1 in the real glass. In HSE06, +1 lies under 0.1 eV higher (4% of the gap or less). The guest's Bader charge is nearly the same at both, so the glass holds the two further electrons. Ten ions' bonds in silica, two silicate glasses and As₂Se₃ were a mean of 3.7% from those in X-ray absorption, and mostly too long, which missed our mark of 3%. The measured ions have compensating charges nearby, which these lack, and six are in a glass of another composition.", "known_errors": "Cells scatter by a median 0.14 eV, and in 10 trials another seed's first search moved the stablest energy by a mean of 0.15 eV (each about 6% of a typical one), and at worst by 0.65 eV. In cells four times as large, 9 energies at charge +1 moved by a mean of 0.02 eV (about 1%), 16 at +2 by 0.10 eV (2%), and 10 at higher charges by 0.25 eV (5%), and at worst by 0.53 eV. About a tenth of charged sites have a potential that is centred away from the guest, and can be further off. VASP's r²SCAN, at the same structures, differed from 21 energies of solution by a mean of 0.04 eV (1.5%). A search twice as hard found a site over 0.1 eV lower for 16 of 81 charges, and ended that much higher for 3. Real films have rarer and deeper sites, and other defects, than a few small cells do, and their density may differ.", "film_alone": {"atoms_in_a_cell": {"Ge": 52, "Se": 52}, "density_g_per_cm3": 4.72, "r²SCAN_permittivity_at_Γ_as_a_median_of_three_cells": {"static": 15.19, "optical": 8.98}, "gap_at_Γ_eV": {"r²SCAN": 0.98, "r²SCAN+rVV10": 0.97, "PBEsol": 0.78, "HSE06": 1.33, "DD-PBE0": 1.3}}, "definitions": "An energy of solution is that of moving one atom from its own crystal (orthorhombic (α) Ga, relaxed in each semilocal method on a dense mesh), or from the vacuum, to the lowest site found in a cell. Any electrons go to or from the middle of that method's gap. A real contact sets another Fermi level, and each eV higher adds the charge × 1 eV, so a negative energy needn't mean that the metal dissolves. A charge is the whole cell's, and needn't be the guest's oxidation state. Its images are corrected by Kumagai and Oba's scheme. Charges from 0 to +3 were tried. A learned potential relaxed over 100 starts in a cell, in its voids and its bonds, and at each charge r²SCAN relaxed the lowest few and some others. The guest replaces no atom, so a slow reaction with the film could end lower. A charge has values only if r²SCAN leaves no loose electron, hole or spin in the film in at least half of the cells, though the film's own bonds may take up or give a pair of electrons. A level under 0 or over the gap lies in a band. Two of the film's atoms count as bonded up to 0.33 Å over their covalent radii's sum, unless both are Si, Ge, B or P and they share two or more N, O or C neighbours. A bond is listed as broken or made only if their distance also changes by over 0.5 Å, and a metal's contacts with metals, Si or Ge aren't listed.", "stablest_charge_at_mid-gap": {"r²SCAN": "+1", "r²SCAN+rVV10": "+1", "PBEsol": "+1", "HSE06": "+1", "DD-PBE0": "+1"}, "its_mean_energy_of_solution_eV": {"from_its_crystal": {"r²SCAN+rVV10": -0.19, "PBEsol": -0.16}, "from_the_free_atom": {"r²SCAN": -2.94, "r²SCAN+rVV10": -3.22, "PBEsol": -3.22, "HSE06": -2.76, "DD-PBE0": -2.62}}, "references'_moments_μB": {"the_free_atom": 1.0}, "mean_charge_levels_over_the_valence_edge_eV": {"r²SCAN": {"+3/+1": 0.22}, "r²SCAN+rVV10": {"+3/+1": 0.22}, "PBEsol": {"+3/+1": 0.19}, "HSE06": {"+3/+1": 0.4}, "DD-PBE0": {"+3/+1": 0.44}}, "methods_agree_on": {"the_stablest_charge": true, "the_sign_from_its_crystal": true, "the_sign_from_the_free_atom": true}, "by_charge": {"+1": {"mean_from_its_crystal_eV": {"r²SCAN+rVV10": -0.19, "PBEsol": -0.16}, "mean_from_the_free_atom_eV": {"r²SCAN": -2.94, "r²SCAN+rVV10": -3.22, "PBEsol": -3.22, "HSE06": -2.76, "DD-PBE0": -2.62}, "r²SCAN_lowest_sites": {"cell 1": {"from_its_crystal_eV": -0.21, "charge_correction_in_that_eV": 0.09, "film's_bonds_changed": {"broken": {"Ge–Se": 3}, "made": {"Ge–Se": 1}}, "neighbours_Å": "Se 2.43, Se 2.51, Ge 2.55, Se 2.56", "guest's_Bader_charge_e": 0.75, "cell's_moment_μB": 0, "atoms_within_3.6_Å_of_the_guest_xyz": "Se 0.53 -1.58 1.77; Se 2.04 -0.66 -1.30; Ge -0.29 2.53 0.20; Se -1.71 -1.05 -1.58; Se -0.20 2.11 2.72; Ge 0.72 0.00 3.46; Ge 0.37 -1.97 -2.96"}, "cell 2": {"charge_correction_in_that_eV": 0.1, "film's_bonds_changed": {"broken": {"Ge–Se": 5}, "made": {"Ge–Ge": 1, "Ge–Se": 3}}, "neighbours_Å": "Se 2.44, Se 2.47, Ge 2.49, Ge 2.56", "guest's_Bader_charge_e": 0.77, "cell's_moment_μB": 0, "atoms_within_3.6_Å_of_the_guest_xyz": "Se 0.90 2.16 0.67; Se -2.40 0.31 0.50; Ge 0.88 -1.56 1.73; Ge 0.24 -0.09 -2.54; Se -1.11 -3.14 -0.77; Ge -2.53 2.01 -1.20; Ge -0.67 3.45 -0.59"}}}, "+2": {"mean_from_its_crystal_eV": {"r²SCAN": 0.33, "r²SCAN+rVV10": 0.23}, "mean_from_the_free_atom_eV": {"r²SCAN": -2.51, "r²SCAN+rVV10": -2.8, "PBEsol": -2.96, "HSE06": -2.28, "DD-PBE0": -2.28}, "r²SCAN_lowest_sites": {"cell 1": {"from_its_crystal_eV": 0.38, "charge_correction_in_that_eV": 0.34, "film's_bonds_changed": {"broken": {"Ge–Se": 3}, "made": {"Ge–Se": 2}}, "neighbours_Å": "Se 2.39, Se 2.45, Ge 2.49, Se 2.49", "guest's_Bader_charge_e": 0.84, "cell's_moment_μB": 1.0, "guest's_Hirshfeld_moment_μB": 0.03, "atoms_within_3.6_Å_of_the_guest_xyz": "Se 0.57 -1.35 1.90; Se 2.07 -0.38 -1.26; Ge -0.35 2.46 0.11; Se -1.69 -0.83 -1.63; Ge 0.43 -1.69 -3.05; Ge 0.77 0.37 3.47"}, "cell 2": {"from_its_crystal_eV": 0.28, "charge_correction_in_that_eV": 0.32, "film's_bonds_changed": {"broken": {"Ge–Se": 5}, "made": {"Ge–Se": 4}}, "neighbours_Å": "Se 2.35, Se 2.40, Se 2.45, Ge 2.55", "guest's_Bader_charge_e": 0.88, "cell's_moment_μB": 1.0, "guest's_Hirshfeld_moment_μB": 0.08, "atoms_within_3.6_Å_of_the_guest_xyz": "Se 1.14 1.79 1.01; Se 1.41 -1.57 -1.14; Se -1.60 0.73 -1.70; Ge -1.79 -1.00 1.52; Ge 0.21 0.65 2.95; Ge -2.49 -1.48 -1.98"}}}, "+3": {"mean_from_its_crystal_eV": {"r²SCAN": 0.45, "r²SCAN+rVV10": 0.35, "PBEsol": 0.24}, "mean_from_the_free_atom_eV": {"r²SCAN": -2.39, "r²SCAN+rVV10": -2.68, "PBEsol": -2.83, "HSE06": -2.23, "DD-PBE0": -2.2}, "r²SCAN_lowest_sites": {"cell 1": {"from_its_crystal_eV": 0.5, "charge_correction_in_that_eV": 0.71, "film's_bonds_changed": "none", "neighbours_Å": "Se 2.44, Ge 2.45, Se 2.46, Se 2.48", "guest's_Bader_charge_e": 0.92, "cell's_moment_μB": 0, "atoms_within_3.6_Å_of_the_guest_xyz": "Se -2.40 0.44 -0.09; Ge 0.49 -2.40 -0.06; Se 1.28 1.03 -1.83; Se 0.43 0.25 2.43"}, "cell 2": {"from_its_crystal_eV": 0.39, "charge_correction_in_that_eV": 0.72, "film's_bonds_changed": {"broken": {"Ge–Se": 5}, "made": {"Ge–Se": 4}}, "neighbours_Å": "Se 2.32, Se 2.40, Se 2.42, Ge 2.61", "guest's_Bader_charge_e": 0.95, "cell's_moment_μB": 0, "atoms_within_3.6_Å_of_the_guest_xyz": "Se 1.05 1.77 1.06; Se 1.46 -1.59 -1.07; Se -1.57 0.67 -1.72; Ge -1.75 -1.14 1.56; Ge 0.23 0.61 3.02; Ge -2.38 -1.58 -1.99"}}}}, "charges_with_no_value": {"0": "In r²SCAN much of the spin lies in the film, away from the guest, in most or all of the cells."}, "doubts": ["Some of these results are doubtful; see the notes after them."], "notes_on_the_results": {"doubts": ["At charge +1 in cell 2, the film ends 0.30 eV lower in r²SCAN once the guest is taken out again, and that gain isn't counted.", "At charge +2 in cell 1, in PBEsol, a hole lies in the film, or in a new bond between its anions.", "At charge +2 in cell 1, in DD-PBE0, much of the spin lies in the film, away from the guest.", "At charge +2 in cell 2, in r²SCAN, r²SCAN+rVV10 and PBEsol, an electron lies in the film, away from the guest."]}, "run_times": ["the guest's starting places, by geometry alone, 2 runs: 7 to 12 s each on 4 vCPUs (AMD EPYC 9755).", "relaxations with a learned potential, and not DFT, 16 runs (105 atoms): 4 to 18 s each on one shared H100.", "relaxations at each charge, in r²SCAN at the searches' cutoff, in our DFT code, 2 runs (105 atoms): 91 to 108 s each on one H100.", "single points in r²SCAN, then r²SCAN+rVV10, then PBEsol, with the search for lower states, in our DFT code, 8 runs (104 to 105 atoms): 242 to 1,599 s each on 8 vCPUs (AMD EPYC, AMD EPYC 9755).", "single points in HSE06, then DD-PBE0, with the search for lower states, in our DFT code, 2 runs (104 atoms): 42 to 49 s each on one H200.", "single points in HSE06, then DD-PBE0, with the search for lower states, in our DFT code, 6 runs (105 atoms): 47 to 75 s each on one H100.", "relaxations of the film with the guest taken out, in r²SCAN at the searches' cutoff, in our DFT code, 2 runs (104 atoms): 1,051 to 1,428 s each on 4 vCPUs (AMD EPYC 9755).", "single points in r²SCAN, with the search for lower states, in our DFT code, 2 runs (104 atoms): 236 to 607 s each on 8 vCPUs (AMD EPYC 9755).", "the free atom in r²SCAN, in our DFT code (1 atoms): 166 s on 8 vCPUs (AMD EPYC).", "the free atom in r²SCAN+rVV10, in our DFT code (1 atoms): 173 s on 8 vCPUs (AMD EPYC).", "the free atom in PBEsol, in our DFT code (1 atoms): 154 s on 8 vCPUs (AMD EPYC).", "the free atom in HSE06, in our DFT code (1 atoms): 164 s on 8 vCPUs (AMD EPYC).", "the free atom in DD-PBE0, in our DFT code (1 atoms): 594 s on 8 vCPUs (Intel Xeon).", "the guest's own crystal, relaxed in r²SCAN, in our DFT code (4 atoms): 36 s on 8 vCPUs (AMD EPYC).", "the guest's own crystal, relaxed in r²SCAN+rVV10, in our DFT code (4 atoms): 31 s on 8 vCPUs (AMD EPYC).", "the guest's own crystal, relaxed in PBEsol, in our DFT code (4 atoms): 22 s on 8 vCPUs (AMD EPYC)."]}